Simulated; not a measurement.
{"formula": "BeSiAsP", "space_group": "Cc", "property": "orbital make-up of the electronic states", "method": {"name": "r²SCAN, with Löwdin's projections of the states", "program": "our DFT code", "known_error": "In our tests on 61 crystals, our DFT code and VASP agreed within 0.05 eV on a centre and 1 point on a share nine times in ten, but another choice of orbitals often changes a share by 10 to 60% of itself, and typically moves a centre by 0.1 eV, or by 0.3 for an early metal's d and 0.7 for a metal's p."}, "notes": ["Our DFT code projects the states on free atoms' orbitals, made orthogonal by Löwdin's method, and our own script averages over energy, so counts and shares are approximate.", "A shell's centre is the mean energy of the middle 80% of its filled states, over all its element's atoms, and its marks are the means around their 10% and 90% points. Its count includes its share of the bonds, so a formally empty shell has one too.", "Energies are from the valence-band top, and states are counted down to −17 eV. A shell may have gaps between its marks, so its centre is a mean and needn't be a level. Weight in a distant band can pull a mark far out, and the centre too.", "The shares of the highest filled and the lowest empty state are means over any states that are degenerate with them. Those within 0.3 eV can differ, since a flatter band nearby can outweigh that state.", "The remaining notes are on the crystal's structure and ground state.", "The gap in r²SCAN is typically 20 to 30% too narrow, by our tests."], "caution": "Some of these results are doubtful; see the notes after them.", "values": {"filled_shells": {"Si 3p": {"electrons_per_atom": 2.4, "centre_eV": null, "lower_mark_eV": null, "upper_mark_eV": -1.8}, "As 4s": {"electrons_per_atom": 1.4, "centre_eV": -11.08, "lower_mark_eV": -12.9, "upper_mark_eV": -6.1}, "As 4p": {"electrons_per_atom": 3.6, "centre_eV": -3.1, "lower_mark_eV": -6.6, "upper_mark_eV": -1.0}, "P 3p": {"electrons_per_atom": 3.7, "centre_eV": -3.47, "lower_mark_eV": -6.8, "upper_mark_eV": -1.2}}, "shares_within_0.3_eV_of_the_valence_band_top_percent": {"As 4p": 42, "P 3p": 35, "Si 3p": 7, "the rest": 16}, "shares_within_0.3_eV_of_the_conduction_band_bottom_percent": {"Si 3p": 29, "As 4s": 11, "As 4p": 7, "P 3p": 6, "the rest": 48}, "shares_of_the_highest_filled_state_percent": {"As 4p": 49, "P 3p": 30, "Si 3p": 6, "the rest": 15}, "shares_of_the_lowest_empty_state_percent": {"Si 3p": 34, "As 4s": 13, "As 4p": 2, "P 3p": 1, "the rest": 49}}, "structure": {"cell": {"a": 7.389, "b": 7.39, "c": 6.372, "beta": 125.22}, "sites": [["Be", "4a", 0, 0.133, 0], ["Si", "4a", 0.0134, 0.3807, 0.4999], ["As", "4a", 0.124, 0.1164, 0.7501], ["P", "4a", 0.1392, 0.3685, 0.2499]], "relaxed_in": "r²SCAN", "starting_structure": "a calculated one from the Open Quantum Materials Database"}, "ground_state": {"method": "r²SCAN", "program": "our DFT code", "energy_above_hull_meV_per_atom": 4, "magnetic_order": "none"}, "notes_on_the_results": {"notes": ["Part of Si 3p lies far down, among the s bands, which pull its lower mark down to −11.3 eV, and can pull its centre too, which comes out at −4.91 eV, so neither is given as a value.", "The rest of the states lies in shells that aren't named, such as most elements' outer s, or in no orbital, as between the atoms. At the conduction-band bottom it is so large that the named shells are a poor description."]}, "run_times": {"this_property": ["Our DFT code, r²SCAN single point with density of states (8 atoms, 180 k-points, 1,584-point k-mesh for the density of states): 51 s on 16 vCPUs (Intel Xeon)."]}}